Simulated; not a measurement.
{"formula": "SrSn(PO4)2", "space_group": "C2/c", "property": "point defect", "of": {"defect": "Sn on Sr's site"}, "method": {"name": "HSE06 supercell at one k-point, with the atoms held where r²SCAN left them after a search in PBEsol, and corrected for its size", "program": "VASP 6.6.1, with our DFT code for the band gap and the permittivities, and pydefect 0.10.1 for the correction"}, "notes": ["Charges from +2 to 0 were calculated, in a supercell of 96 atoms whose images lie 9.7 Å apart. There, at one mean-value k-point, away from Γ, VASP relaxed twelve defect structures with PBEsol, and then, with r²SCAN, the best at each charge that the defect held. A relaxation stops, often at its first step in the second functional, once it is predicted to gain under 4 meV more in the first or 8 meV in the second, and that gain is counted. One that runs out of steps may have up to 50 meV left. The size correction (after Kumagai and Oba) uses a static permittivity of 6.5 to 9.5 by axis.", "VASP then ran HSE06 on three of the defect's structures and on the perfect cell, with the atoms held. Those are the states that were stable in r²SCAN or might become so, and the hybrid hasn't tested any other charge. The valence-band top is the perfect cell's highest level, moved by r²SCAN's step from its k-point to the true top, and the gap of 5.8 eV is HSE06's by our DFT code. These values leave out spin–orbit coupling, which hardly changes the ground state's gap.", "Only the nearest neighbours are listed, so longer bonds may be left out.", "The remaining notes are on the crystal's structure and ground state.", "The gap in r²SCAN is typically 20 to 30% too narrow, by our tests."], "caution": "Some of these results are doubtful; see the notes after them.", "values": {"host_band_gap_eV": 5.83, "stable_charges": [2, 0], "further_charges_may_be_stable": true, "transition_levels": [{"charges": "+2/0", "above_valence_band_eV": 1.41, "below_conduction_band_eV": 4.41}]}, "structure": {"cell": {"a": 16.746, "b": 5.24, "c": 8.133, "beta": 115.98}, "sites": [["Sr", "4e", 0, 0.6796, 0.25], ["Sn", "4c", 0.25, 0.25, 0], ["P", "8f", 0.1416, 0.2383, 0.258], ["O", "8f", 0.0513, 0.2801, 0.1012], ["O", "8f", 0.1416, 0.0197, 0.8544], ["O", "8f", 0.1584, 0.459, 0.3983], ["O", "8f", 0.2209, 0.2297, 0.2127]], "relaxed_in": "r²SCAN", "starting_structure": "a measured one from the Crystallography Open Database"}, "ground_state": {"method": "r²SCAN", "program": "our DFT code", "energy_above_hull_meV_per_atom": 0, "magnetic_order": "none"}, "notes_on_the_results": {"notes": ["As the Fermi level rises through the gap, the defect's charge goes from +2 to 0. (+2/0) lies 1.41 eV above the valence-band top and 4.41 eV below the conduction-band bottom. It takes more than one electron at once, but there the charge +1 lies 0.06 eV higher, so near that a negative U isn't shown. No negative state was found to be stable in the gap.", "Counting from the valence-band top, the study from r²SCAN's energies, in the same gap, has (+2/+1) at 1.45 eV; (+1/0) at 1.50 eV.", "At a charge of +2, it has 6 O at 2.06 to 2.28 Å, where Sr had 8 O at 2.61 to 2.74 Å (of which 2 O are now 3.08 to 3.23 Å away), and lies 0.4 Å off the site, and 4 O atoms have moved 0.6 to 0.7 Å off their sites. At a charge of 0, it has 8 O at 2.42 to 2.86 Å, where Sr had 8 O at 2.61 to 2.74 Å.", "No run was made at a negative charge, since the search stops where PBEsol shows no level of the defect's own for more electrons, so such a state isn't ruled out.", "HSE06 often makes so wide a gap too narrow, by a few tenths of an eV or, in the widest, by over 2 eV, so levels may lie further from one edge or both than is given, and one just inside the true gap may be missed."], "on_the_method": {"known_error": "This sort of defect wasn't checked systematically, but donors' levels deeper than 0.1 eV were 0.3 eV from measured ones on average, and anion vacancies' 0.5 eV."}}, "run_times": {"this_property": ["Our DFT code, r²SCAN single point (24 atoms, 36 k-points): 17 s on 4 vCPUs (AMD EPYC).", "Our DFT code, HSE06 single point (24 atoms, 16 k-points): 40 s on 16 vCPUs (AMD EPYC).", "Our DFT code, r²SCAN single point with band energies (24 atoms, 72 k-points, bands at 4 k-points): 8 s on 16 vCPUs (AMD EPYC).", "Our DFT code, r²SCAN DFPT Γ-point phonons, permittivity and Born charges with their ground state (24 atoms, 36 k-points, further k-points of its own for the field's response): 44 s on 16 vCPUs (AMD EPYC).", "pydefect, finite-size charge corrections, 11 runs: 2 to 6 s each on 4 vCPUs (Intel Xeon), summing to 35 s.", "Its runs, timed or not, include those on the perfect crystal, and the semilocal search for the defect's structures."]}}